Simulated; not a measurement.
{"fragment": "AlI3", "formula": "AlI3", "covered_by": "dmap*, 4 in the cell, or 2.2 a nm²", "abbreviations": {"dmap": "1-dimethylamino-2-propoxide, C5H12NO"}, "face": "θ-CuAl₂(001)", "about": "Part of a network of reactions for the thermal atomic layer deposition of CuAl2 on itself. The slab was cut from the crystal at rev-vdW-DF2's lattice (a = 6.044, c = 4.870 Å), and is 7.1 Å thick, with its lowest 55% of atoms held and Al outermost. In rev-vdW-DF2 it had the lowest surface energy of 29 endings of 9 low-index faces that aren't polar, each in its smallest cell, at chemical potentials midway between those of the film's equilibria with its two neighbouring solids. In rev-vdW-DF2's tests of this slab with Cl, CO and an adatom, a finer k-mesh than the energies' moved an energy of adsorption by up to 0.07 eV (5.8%), a wider cell (where the site was the same) by 0.02 eV (1.8%), and more held layers by 0.10 eV (8.0%), where the percentages are of those energies' mean size. The film is taken to be this form of the crystal, though it may grow in another, or be amorphous.", "method": "Plane-wave PAW DFT in our DFT code. rev-vdW-DF2 made the structures and vibrations, from starts that learned potentials proposed, and r²SCAN+rVV10, optB88-vdW and RPBE are single points on those structures. optB88-vdW is close kin to rev-vdW-DF2, so their agreement shows little. RPBE has no dispersion, so it binds large fragments too weakly, to the slab and to each other. A star marks what is adsorbed. Energies are electronic, with no zero-point energy unless they say so. PET-MAD ran with D3 dispersion. The slab is Al80Cu30, with its lowest 60 atoms held, in a cell of 1.83 nm² by 27.5 Å, with a dipole correction. Its k-mesh is 2×2 shifted for structures and 3×3 for energies, which are extrapolated from a Gaussian smearing of 0.2 eV. Each energy had a search for lower electronic states. rev-vdW-DF2's also tested for a magnet, and the other methods have spin only where it found one. In a bond or a structure the slab's atoms are marked (s) and the layer's (l), and z is from the slab's highest atom under the layer alone. Atoms count as bonded within 1.22 times the sum of their covalent radii plus 0.1 Å, and hollows of different stacking aren't told apart. Wavenumbers are with the slab held still, so by the reduced mass the stretch of a bond to one of its atoms is too low, by up to about half where that atom is much the lighter. The layer is held still too, so the stretch of a heavy atom's bond to one of its light atoms can be several times too low. The layer's copies are spectators, and whatever the equation names is added to them. Every structure has that same count, which stay whole on the slab but are arranged anew, and its energy is taken against the layer alone, as its own search arranged it, which needn't be the lowest way. What is added can squeeze the spectators into the rest of a small cell, which can cost more than on a wide face at this coverage. Only a metal atom that is added, bare or in a complex, may bond to spectators, and not if one of its ligands is their like. Any other bond to one counts as another species, and so as another step. Whether such a layer would form, or last at a process's temperature, isn't tested here.", "the_layer_alone_in_rev-vdW-DF2": {"copies_by_their_bonds": {"N to 1 Al; O to 2 Al": 2, "O to 2 Al": 1, "N to 1 Al; O to 1 Al": 1}, "it_rebuilds_the_face": "It moves atoms of the slab by up to about 0.8 Å."}, "known_errors": ["Against 9 binding energies of H, O and small molecules on Ru, Rh and Ir, derived from measurements, the mean absolute error was 0.33 eV (29% of the mean size) in rev-vdW-DF2, 0.49 (43%) in r²SCAN+rVV10, 0.33 (29%) in optB88-vdW and 0.29 (25%) in RPBE. In rev-vdW-DF2, all of them were too strong. RPBE's error is mostly that of NH₃ and two alkanes, which it binds too weakly or not at all. In rev-vdW-DF2, 7 differences between them of over 0.2 eV (0.61 on average) were 25% off, and 100% had the right sign. So rev-vdW-DF2 missed our pass mark (0.2 eV and 25%, with differences under 50% off and 85% right in sign). Trends between faces are barely tested. No measured case had a halogen, a precursor or a large ligand, or was on Mo or a compound.", "In all 26 whole reactions that were checked against tabulated enthalpies (of metal halides, carbonyls and RuO₄), all four methods put the way from the gaseous precursor to the film too far uphill, by a mean 1.6 to 1.9 eV a molecule (47% to 57% of the mean size). Their spread doesn't show this error, and how it's shared among the steps is unknown.", "That check is of clean faces. Among spectators only two values were checked, water's binding among O on Ru and CO's barrier to burning among O on Rh (with 0.44 of a layer, against the measured 0.5), and the mean absolute error was 0.18 eV (20% of the mean size) in rev-vdW-DF2, 0.33 (37%) in r²SCAN+rVV10, 0.18 (21%) in optB88-vdW and 0.27 (30%) in RPBE. These are too few for a pass.", "A lower arrangement may exist. A fragment that is no step's reactant has seldom had such a start.", "Of 161 random states and tops on covered faces, a search twice as long from another seed found one lower by over 0.1 eV for 29 (18%), by 1.12 eV at most, and only a higher one for 25. It found one for 1 of the 2 that had none.", "In 14 random cases with no spin in the narrower cells, VASP's r²SCAN+rVV10 gave the saddles' heights over their two ends within 0.008 eV of this program's on average (1.0% of their mean size), and 0.04 eV at worst."], "search": "The learned potential PET-MAD relaxed 112 starts, and then 64 changes to the lowest. The starts brought the free molecule down onto the layer or into a hole in it, or took its poses from the clean face, so a lower form may lie behind a barrier. Some were set aside, as it broke up (7 starts); two spectators came within bonding distance (1 start); one of the slab's atoms left its site (1 start). Another learned potential relaxed the lowest again. DFT relaxed 4 of the proposed structures.", "reaction": "AlI3(g) → AlI3*", "its_energy_eV": {"covered": {"rev-vdW-DF2": -2.06, "r²SCAN+rVV10": -2.28, "optB88-vdW": -2.3, "signs": "agree"}, "clean": {"rev-vdW-DF2": -2.18, "r²SCAN+rVV10": -2.13, "optB88-vdW": -2.28, "RPBE": -1.3}}, "rise_from_the_clean_face_eV": {"rev-vdW-DF2": 0.12, "r²SCAN+rVV10": -0.15, "optB88-vdW": -0.02, "signs": "differ"}, "in_rev-vdW-DF2": {"bonded": "Al to 1 Al; I to 1 Al", "bonded_on_the_clean_face": "Al to 1 Al; I to 1 Al (×2)", "bonds_to_the_slab_Å": {"Al1–Al(s)": [2.54], "I3–Al(s)": [2.97]}, "own_bonds_Å": {"Al1–I2": 2.64, "Al1–I3": 2.73, "Al1–I4": 2.63}, "bader_charge_e": -1.21, "bader_charges_e": {"Al1": 0.97, "I2": -0.74, "I3": -0.71, "I4": -0.73}, "work_function_eV": {"the_layer_alone": 2.15, "with_it": 3.22}, "wavenumbers_cm-1": "28 34 39 44 51 57 70 73 97 221 268 320", "to_the_nearest_spectators_Å": ["I4–H(l) 2.93", "I3–H(l) 3.31", "I3–C(l) 3.53"], "structure_Å": "Al1 0.00 0.00 2.37; I2 0.32 2.05 4.00; I3 -2.57 -0.87 2.70; I4 1.34 -1.91 3.59; Al(s) -0.02 -0.08 -0.17; Al(s) -3.22 -0.76 -0.19; H(l) 1.31 -4.45 2.14; H(l) -5.05 -3.03 3.09; C(l) -4.12 2.30 2.71"}, "notes": ["Some of the clean face's values are from a cell of another width."], "doubts": ["Some of these results are doubtful; see the notes after them."], "notes_on_the_results": {"doubts": ["AlI3*, with the layer, moves an atom of the slab by about 0.86 Å, so it doesn't simply lie on the face as that was cut.", "In rev-vdW-DF2 1 of 5 starts of AlI3* on the clean face didn't stay as they were. The lowest of those became AlI2* + I*, 0.08 eV above the given state, which may be short-lived."]}, "run_times": ["a search for a fragment's layers with the learned potential PET-MAD (300 atoms): 11,188 s on 16 vCPUs (AMD EPYC).", "anneals by molecular dynamics, and relaxations with a learned potential, and not DFT (186 atoms): 157 s on one shared H100.", "relaxations with a learned potential, and not DFT, 2 runs (186 to 190 atoms): 2 to 3 s each on one shared H100.", "rev-vdW-DF2 relaxation of a slab in our DFT code, 8 runs (186 to 190 atoms): 207 to 1,399 s each on 16 vCPUs (AMD EPYC, Intel Xeon).", "rev-vdW-DF2 single point on a slab in our DFT code, with a search for lower electronic states, 4 runs (186 to 190 atoms): 115 to 1,162 s each on 16 vCPUs (AMD EPYC, Intel Xeon).", "a search for a fragment's poses with the learned potential PET-MAD (114 atoms): 741 s on 16 vCPUs (AMD EPYC).", "a search for a fragment's poses among spectators with the learned potential PET-MAD (190 atoms): 4,257 s on 16 vCPUs (AMD EPYC).", "r²SCAN+rVV10 single point on a slab in our DFT code, with a search for lower electronic states, 2 runs (186 to 190 atoms): 252 to 255 s each on 16 vCPUs (AMD EPYC).", "optB88-vdW single point on a slab in our DFT code, with a search for lower electronic states, 2 runs (186 to 190 atoms): 106 to 363 s each on 16 vCPUs (AMD EPYC, Intel Xeon).", "RPBE single point on a slab in our DFT code, with a search for lower electronic states, 2 runs (186 to 190 atoms): 84 to 97 s each on 16 vCPUs (AMD EPYC).", "rev-vdW-DF2 force constants of an adsorbate by finite differences in our DFT code (190 atoms): 1,066 s on 16 vCPUs (AMD EPYC).", "rev-vdW-DF2 relaxation with a molecule's height held in our DFT code, with the learned potential PET-MAD choosing the steps, 2 runs (190 atoms): 379 to 1,434 s each on 16 vCPUs (AMD EPYC, Intel Xeon).", "r²SCAN+rVV10 single point on a slab in our DFT code, with a search for lower electronic states (190 atoms): 944 s on 32 vCPUs (Intel Xeon).", "optB88-vdW single point on a slab in our DFT code, with a search for lower electronic states (190 atoms): 248 s on 32 vCPUs (AMD EPYC).", "RPBE single point on a slab in our DFT code, with a search for lower electronic states (190 atoms): 220 s on 32 vCPUs (AMD EPYC)."]}